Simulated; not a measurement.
{"formula": "Pb2NiPaS5", "space_group": "Cmc2_1", "property": "magnetic ground state among collinear orders", "method": {"name": "r²SCAN", "program": "dft", "known_error": "On insulators without a U in our tests, it told rightly whether a magnet has a net moment or is an antiferromagnet in 124 of 135, missed measured ordered moments by 0.4 μB on average, and gave an order to 9 of 22 that really have none. Its competing phases and elements may have used any of our builds. Put on one zero, their energies agreed within 0.13 meV per atom in nine of ten, but about one magnetic run in fifty ended in another state."}, "notes": ["The moments are spins alone, and a site's is that within a sphere whose radius is about 0.4 of its atom's shortest bond.", "A label such as S5 counts that element's sites, in the structure's order.", "The values with spin–orbit coupling rest on a further run, with no atom moved and the spins started along c. All the others leave it out.", "Few compounds of Pa have been made, so a missing competing phase is likelier than usual.", "r²SCAN's large moments can open a gap in a chalcogenide or pnictide of Fe, Co or Ni that is really a metal, as FeSe is, though a real gap may also be over twice as wide."], "caution": "Some of these results are doubtful; see the notes after them.", "values": {"magnetic_order": "antiferromagnetic", "kind_of_order_is_decided_in_this_method": true, "net_moment_μB_per_formula_unit": 0.0, "site_moments_μB": {"Ni": [0.82, -0.82], "S5": [0.05, -0.05]}, "with_spin_orbit": {"sizes_of_spin_moments_μB": {"Ni": 0.82}}, "without_it_on_the_same_k_points": {"sizes_of_spin_moments_μB": {"Ni": 0.82}}, "list_of_orders": [{"order": "the ground state's order (spins opposed in all of the Ni–Ni pairs at 4.02 Å, half at 6.62 Å and half at 8.73 Å)", "energy_meV_per_magnetic_atom": -17.5}, {"order": "spins opposed in all of the Ni–Ni pairs at 4.02 Å, all at 6.62 Å and half at 8.73 Å", "energy_meV_per_magnetic_atom": -17.4}, {"order": "spins opposed in all of the Ni–Ni pairs at 4.02 Å, none at 6.62 Å and half at 8.73 Å", "energy_meV_per_magnetic_atom": -17.0}, {"order": "spins opposed in none of the Ni–Ni pairs at 4.02 Å, all at 6.62 Å and none at 8.73 Å", "energy_meV_per_magnetic_atom": -1.6}, {"order": "parallel spins", "energy_meV_per_magnetic_atom": 0}]}, "structure": {"cell": {"a": 4.022, "b": 17.026, "c": 12.48}, "sites": [["Pb", "4a", 0, 0.0877, 0], ["Pb", "4a", 0, 0.1165, 0.3308], ["Ni", "4a", 0, 0.4363, 0.2314], ["Pa", "4a", 0, 0.1945, 0.65], ["S", "4a", 0, 0.0379, 0.6519], ["S", "4a", 0, 0.2977, 0.009], ["S", "4a", 0, 0.3075, 0.289], ["S", "4a", 0, 0.3505, 0.6636], ["S", "4a", 0, 0.5, 0.8903]], "relaxed_in": "r²SCAN", "starting_structure": "a calculated one from the Alexandria database"}, "ground_state": {"method": "r²SCAN", "program": "dft", "energy_above_hull_meV_per_atom": 20}, "notes_on_the_results": {"notes": ["By their coarse meshes of k-points, the list's energies can be several meV off.", "Spins are opposed in all of the Ni–Ni pairs at 4.02 Å. The spins form (111) layers 1.4 to 2.3 Å apart, two up and two down.", "This is the lowest state found from ten collinear starts. The list's distances and energies, per Ni, are from rougher runs with fewer k-points, on the structure relaxed from parallel spins. With the two compared states relaxed and with the full k-points, this state lies 19.3 meV per Ni below parallel spins. The list leaves out further states, from −1.4 up.", "The ground state's band edges weren't searched for again with spin–orbit coupling, so its gap with that may be too wide."]}}